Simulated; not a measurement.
{"formula": "Tl3Tm3US8", "space_group": "R-3m", "property": "effective masses", "method": {"name": "r²SCAN+rVV10 without spin–orbit coupling or phonons, as the bare bands' conductivity masses, averaged over each edge's carriers at 300 K", "program": "Our DFT code and BoltzTraP2 26.3.1"}, "notes": ["A carrier's mass is the harmonic mean over directions.", "The distance to the next band is the least at one k-point, among the states within 0.1 eV of the edge.", "The masses are averaged over magnetic domains.", "Real 4f levels, which are left out, can lie within the gap, and then take the place of a band edge.", "The moments are held in their order, which a real crystal may have lost at 300 K. Another order, even of nearly the same energy, can halve or double a heavy mass.", "Values are capped at 50 mₑ. A heavier mass is only rough, and the interpolation's noise can make it far too light.", "In reality an actinide's 5f bands are much changed by spin–orbit coupling and by correlation, which are left out, so the figures for any edge that is made of them are only a rough guide.", "The remaining notes are on the crystal's structure and ground state.", "Tm is calculated as trivalent, with its 4f electrons held in the core, so their moment and levels are left out. Its PAW file is pslibrary's, regenerated with an added f projector that was set by agreement with VASP.", "Tm's empty 4f level may really lie below the conduction band, and narrow the gap.", "A partly filled 5f shell has several states in r²SCAN, and a calculation can end in one that is up to 0.1 eV per atom above the lowest, with another gap and another ranking of the magnetic orders.", "The ground state's moments on uranium are the spins alone, without the orbital moments that spin–orbit coupling brings. The real moments on uranium, and their order, may be quite different, or they may vanish.", "r²SCAN puts the filled 5f levels of uranium too high and the empty ones too low, so the real gap may be much wider than r²SCAN's. The ground state leaves out spin–orbit coupling, which may narrow or close its gap.", "r²SCAN+rVV10 can choose the wrong magnetic order, or give one to a crystal that really has none."], "caution": "Some of these results are doubtful; see the notes after them.", "values": {"electron_mass_mₑ": 3.8, "electron_masses_by_direction_mₑ": {"in the ab plane": 2.5, "along c": "over 50"}, "electron_density_of_states_mass_mₑ": 5.5, "effective_density_of_conduction_states_at_300_K_per_cm3": 3.3e+20, "distance_to_the_next_conduction_band_of_its_spin_eV": 0.26, "hole_mass_mₑ": 6.2, "hole_masses_by_direction_mₑ": {"in the ab plane": 4.2, "along c": "over 50"}, "hole_density_of_states_mass_mₑ": 4.8, "effective_density_of_valence_states_at_300_K_per_cm3": 2.6e+20, "distance_to_the_next_valence_band_of_its_spin_eV": 0.02}, "structure": {"cell": {"a": 7.876, "c": 22.412}, "sites": [["Tl", "9d", 0.5, 0, 0.5], ["Tm", "9e", 0.5, 0, 0], ["U", "3a", 0, 0, 0], ["S", "6c", 0, 0, 0.2683], ["S", "18h", 0.1674, 0.8326, 0.0653]], "relaxed_in": "r²SCAN+rVV10", "starting_structure": "a calculated one from the Alexandria database"}, "ground_state": {"method": "r²SCAN+rVV10", "program": "our DFT code", "energy_above_hull_meV_per_atom": 25, "magnetic_order_without_4f_moments": "antiferromagnetic", "kind_of_order_is_decided_in_this_method": false}, "notes_on_the_results": {"notes": ["Electrons: 2.53 mₑ in the ab plane and 970 along c, with a harmonic mean of 3.79. Their density-of-states mass, with all bands and valleys, is 5.55 mₑ. At the edge's own wavevector, the next band of its spin lies 0.39 eV higher. Among the states within 0.1 eV of the edge, that vertical distance falls to about 0.26 eV.", "Holes: 4.15 mₑ in the ab plane and 250 along c, with a harmonic mean of 6.17. Their density-of-states mass, with all bands and valleys, is 4.78 mₑ. At the edge's own wavevector, the next band of its spin lies 0.03 eV lower. Among the states within 0.1 eV of the edge, that vertical distance falls to about 0.02 eV.", "HSE06 puts a band edge in another valley, so the masses may differ from these.", "The gap of these bands, 0.77 eV, is well under HSE06's, 2.08, so their edges may be other states than the real ones, or have other shapes.", "The magnetic cell is twice as large as the crystal's primitive cell. That folds the bands, so the next band can be the same one, brought from another wavevector.", "The remaining notes are on the crystal's structure and ground state.", "A distortion to a lower symmetry strains the crystal by up to 0.3%, which is averaged out in the structure that is given."], "on_the_method": {"known_error": "We have no test on magnets or on bands as narrow as its electrons' and holes', whose masses depend strongly on the functional, and whose real carriers often hop as small polarons."}}, "run_times": {"this_property": ["Our DFT code, r²SCAN+rVV10 single point with band energies, 5 runs (30 atoms, 64 k-points, spin-polarised): from 56 s (bands at 23 k-points) to 3.9 min (bands at 320 k-points) on 16 vCPUs (AMD EPYC), summing to 12 min.", "BoltzTraP2, band interpolation and Boltzmann transport (30 atoms, 12 bands, 345 irreducible k-points): 4 s on 4 vCPUs (AMD EPYC).", "Together these used 3.3 vCPU-hours."]}}